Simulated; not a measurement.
{"formula": "NbCr2", "space_group": "P6_3/mmc", "property": "orbital make-up of the electronic states", "method": {"name": "r²SCAN, with Löwdin's projections of the states", "program": "our DFT code", "known_error": "In our tests on 61 crystals, our DFT code and VASP agreed within 0.05 eV on a centre and 1 point on a share nine times in ten, but another choice of orbitals often changes a share by 10 to 60% of itself, and typically moves a centre by 0.1 eV, or by 0.3 for an early metal's d and 0.7 for a metal's p."}, "notes": ["Our DFT code projects the states on free atoms' orbitals, made orthogonal by Löwdin's method, and our own script averages over energy, so counts and shares are approximate.", "A shell's centre is the mean energy of the middle 80% of its filled states, over all its element's atoms, and its marks are the means around their 10% and 90% points. Its count includes its share of the bonds, so a formally empty shell has one too.", "Energies are from the Fermi level, and states are counted down to −17 eV. A shell may have gaps between its marks, so its centre is a mean and needn't be a level. Weight in a distant band can pull a mark far out, and the centre too.", "Densities of states are of both spins, and are converged to about 5%, except beside narrow peaks and in dips. Those at the Fermi level are averaged over about 0.1 eV, so beside a steep edge they take in its tail.", "The rest of the states lies in shells that aren't named, such as most elements' outer s, or in no orbital, as between the atoms. Most metals' empty p shells aren't projected on, so their neighbours' counts and shares take in part of that weight.", "The remaining notes are on the crystal's structure and ground state.", "r²SCAN puts the magnetic metals Cr, Fe and Co too low in energy beside many of their compounds, so one that has been made can seem unstable, most of all where that element is among its competing phases."], "caution": "The crystal's structure or ground state is in some doubt; see the notes after the results.", "structure": {"cell": {"a": 4.876, "c": 8.056}, "sites": [["Nb", "4f", "1/3", "2/3", 0.0595], ["Cr", "2a", 0, 0, 0], ["Cr", "6h", 0.8302, 0.6604, 0.25]], "relaxed_in": "r²SCAN", "starting_structure": "a calculated one from the Materials Project"}, "values": {"filled_shells": {"Nb 4d": {"electrons_per_atom": 4.1, "centre_eV": -2.36, "lower_mark_eV": -4.1, "upper_mark_eV": -0.9}, "Cr 3d": {"electrons_per_atom": 5.2, "centre_eV": -2.05, "lower_mark_eV": -3.8, "upper_mark_eV": -0.7}}, "states_at_the_fermi_level_per_eV_per_atom": 0.88, "mean_states_per_eV_per_atom_in_ranges_from_the_fermi_level": {"−1.5 to 0 eV": 1.0, "−0.3 to 0 eV": 0.67, "0 to 0.3 eV": 1.2, "0 to 1.5 eV": 1.31}, "shares_at_the_fermi_level_percent": {"Cr 3d": 69, "Nb 4d": 24, "the rest": 7}, "states_at_the_fermi_level_per_eV_per_atom_of_its_element": {"Nb 4d": 0.64, "Cr 3d": 0.9}}, "ground_state": {"method": "r²SCAN", "program": "our DFT code", "energy_above_hull_meV_per_atom": 168, "magnetic_order": "antiferromagnetic", "kind_of_order_is_decided_in_this_method": false}, "notes_on_the_results": {"notes": ["Within 1.5 eV of the Fermi level the density of states, per eV and atom and averaged over about 0.1 eV, is highest (1.84) at the lower end of that range. Within 1.5 eV of the Fermi level it is lowest (0.62) at −0.15 eV.", "The remaining notes are on the crystal's structure and ground state.", "Another structure of this formula, a measured one (COD 1524739) in space group Fd-3m, lies 17 meV per atom below the crystal.", "The magnetic order is undecided, since the lowest states are too close to rank with confidence. DFT often gives a metal weak moments that the real one lacks, so this one's may not be real."]}, "run_times": {"this_property": ["Our DFT code, r²SCAN single point with density of states (24 atoms, 175 k-points, 896-point k-mesh for the density of states, spin-polarised): 1.9 min on 16 vCPUs (AMD EPYC)."]}}